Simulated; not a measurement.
{"formula": "AgIn3P2Se2", "space_group": "P-4m2", "property": "point defect", "of": {"defect": "In on Ag's site"}, "method": {"name": "HSE06 supercell at one k-point, with the atoms held where r²SCAN+rVV10 left them after a search in PBEsol, and corrected for its size", "program": "VASP 6.6.1, with our DFT code for the band gap and the permittivities, and pydefect 0.10.1 for the correction"}, "notes": ["Only the nearest neighbours are listed, so longer bonds may be left out.", "A shallow level's depth isn't the hybrid's own, since the model takes its mass and permittivity from the study in r²SCAN.", "The remaining notes are on the crystal's structure and ground state.", "r²SCAN+rVV10 puts Cu's and Ag's filled d levels too high, so such a compound's gap is typically 0.6 to 1.1 eV too narrow, and can close."], "caution": "Some of these results are doubtful; see the notes after them.", "structure": {"cell": {"a": 4.175, "c": 12.172}, "sites": [["Ag", "1a", 0, 0, 0], ["In", "1d", 0, 0, 0.5], ["In", "2f", 0.5, 0.5, 0.2597], ["P", "2g", 0, 0.5, 0.3795], ["Se", "2g", 0, 0.5, 0.8686]], "relaxed_in": "r²SCAN+rVV10", "starting_structure": "a calculated one, made by putting other elements into a structure from the Materials Project or the Crystallography Open Database and relaxing it with the learned potential PET-OMat"}, "values": {"host_band_gap_eV": 0.94, "stable_charges": [2, 1, 0], "further_charges_may_be_stable": true, "transition_levels": [{"charges": "+2/+1", "above_valence_band_eV": 0.9, "below_conduction_band_eV": 0.04, "kind": "shallow donor"}, {"charges": "+1/0", "above_valence_band_eV": 0.93, "below_conduction_band_eV": 0.01, "kind": "shallow donor"}]}, "ground_state": {"method": "r²SCAN+rVV10", "program": "our DFT code", "energy_above_hull_meV_per_atom": 12, "magnetic_order": "none"}, "notes_on_the_results": {"notes": ["Charges from +2 to 0 were calculated, in a supercell of 64 atoms whose images lie 11.8 Å apart. There, at one mean-value k-point, away from Γ, VASP relaxed ten defect structures with PBEsol, and then, with r²SCAN+rVV10, the best at each charge that the defect held. A relaxation stops, often at its first step in the second functional, once it is predicted to gain under 4 meV more in the first or 8 meV in the second, and that gain is counted. One that runs out of steps may have up to 50 meV left. The size correction (after Kumagai and Oba) uses a static permittivity of 10.3 to 11.2 by axis, from our DFT code's perturbation theory with r²SCAN. That functional gives this crystal a direct gap of only 0.47 eV, so the permittivity is a rough one, from a coarse k-mesh that avoids the points of high symmetry.", "VASP then ran HSE06 on two of the defect's structures and on the perfect cell, with the atoms held. Those are the states that were stable in r²SCAN or might become so, and the hybrid hasn't tested any other charge. The valence-band top is the perfect cell's highest level, moved by r²SCAN's step from its k-point to the true top, and the gap of 0.9 eV is HSE06's by our DFT code.", "As the Fermi level rises through the gap, the defect's charge goes from +2 to +1, then 0. (+2/+1) is shallow: no deeper state of its electron was found, and a hydrogen-like model with a calculated band mass of 0.091 free-electron masses binds it by roughly 0.042 eV. (+1/0) is shallow: no deeper state of its electron was found, and a hydrogen-like model with a calculated band mass of 0.091 free-electron masses binds it by roughly 0.01 eV. No negative state was found to be stable in the gap.", "Counting from the valence-band top, the study from r²SCAN+rVV10's energies, in the same gap, has (+2/+1) shallow, about 0.042 eV from the conduction-band bottom by a hydrogen-like model; (+1/0) shallow, about 0.01 eV from the conduction-band bottom by a hydrogen-like model.", "At a charge of +2, it has 4 Se at 2.61 Å, where Ag had 4 Se at 2.63 Å.", "No run was made at a negative charge, since the search stops where PBEsol shows no level of the defect's own for more electrons, so such a state isn't ruled out."], "on_the_method": {"known_error": "This sort of defect wasn't checked systematically, but donors' levels deeper than 0.1 eV were 0.3 eV from measured ones on average, and anion vacancies' 0.5 eV."}}, "run_times": {"this_property": ["Our DFT code, r²SCAN single point, 2 runs (8 atoms): 8 s (50 k-points) and 14 s (243 k-points) on 4 vCPUs (AMD EPYC).", "Our DFT code, r²SCAN single point with band energies, 2 runs (8 atoms, 128 k-points): 12 s (bands at 3 k-points) and 20 s (bands at 78 k-points) on 4 vCPUs (AMD EPYC).", "Our DFT code, HSE06 single point, 2 runs (8 atoms, 147 k-points): 49 to 68 s each on 16 vCPUs (AMD EPYC).", "Our DFT code, r²SCAN single point with band energies (8 atoms, 147 k-points, bands at 4 k-points): 12 s on 4 vCPUs (AMD EPYC).", "Our DFT code, r²SCAN DFPT permittivity and Born charges with their ground state (8 atoms, 36 k-points): 3.8 min on 4 vCPUs (AMD EPYC).", "Our DFT code, r²SCAN DFPT Γ-point phonons with their ground state (8 atoms, 36 k-points): 12 min on 4 vCPUs (AMD EPYC).", "pydefect, finite-size charge corrections, 9 runs: 2 to 4 s each on 4 vCPUs (AMD EPYC), summing to 24 s.", "Its runs, timed or not, include those on the perfect crystal, and the semilocal search for the defect's structures."]}}